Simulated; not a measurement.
{"formula": "CoNi7", "space_group": "P-6m2", "property": "electric field gradients and quadrupole couplings", "method": {"name": "r²SCAN", "program": "our DFT code", "known_error": "In our tests on 74 crystals, none a known magnet or with a U, 83 quadrupole couplings lay typically 10% from the measured ones, but small ones can be far off, and in four salts with nearly degenerate d orbitals Fe's Mössbauer splittings were mostly 1.6 to 3 times too large."}, "notes": ["The gradients are for atoms at rest. Vzz is the tensor's principal value of largest size. A coupling is the size of eQVzz/h, for the isotope's tabulated quadrupole moment Q (Stone, IAEA, INDC(NDS)-0833, 2021). A site's number counts its element's sites in the structure's order.", "The gradients are those of the magnetic state, whose order, uneven filling of the orbitals or slight distortion can give a site a gradient or an asymmetry that the structure's symmetry forbids. Where it makes a site's atoms differ, the largest is given. An NQR line leaves out the hyperfine field of that order, which would split it.", "The remaining notes are on the crystal's structure and ground state.", "r²SCAN puts the magnetic metals Cr, Fe and Co too low in energy beside many of their compounds, so one that has been made can seem unstable, most of all where that element is among its competing phases.", "r²SCAN can give a metal moments that are too large, or that the real one lacks, and can choose the wrong order."], "caution": "Some of these results are doubtful; see the notes after them.", "values": {"sites": {"Co": {"Vzz_1e21_V_per_m2": -0.46, "asymmetry": 0.0, "Vzz_axis": "along c", "isotope": "59Co", "quadrupole_coupling_size_MHz": 4.69, "highest_NQR_line_MHz": 1.01}, "Ni1": {"Vzz_1e21_V_per_m2": -0.63, "asymmetry": 0.0, "isotope": "61Ni", "quadrupole_coupling_size_MHz": 2.46, "highest_NQR_line_MHz": 1.23}, "Ni2": {"Vzz_1e21_V_per_m2": -0.78, "asymmetry": 0.4, "isotope": "61Ni", "quadrupole_coupling_size_MHz": 3.07, "highest_NQR_line_MHz": 1.58}, "Ni3": {"Vzz_1e21_V_per_m2": 0.74, "asymmetry": 0.9, "isotope": "61Ni", "quadrupole_coupling_size_MHz": 2.88, "highest_NQR_line_MHz": 1.62}}}, "structure": {"cell": {"a": 4.915, "c": 4.034}, "sites": [["Co", "1a", 0, 0, 0], ["Ni", "1d", "1/3", "2/3", 0.5], ["Ni", "3j", 0.4999, 0.5001, 0], ["Ni", "3k", 0.8335, 0.1665, 0.5]], "relaxed_in": "r²SCAN", "starting_structure": "a calculated one from the Alexandria database"}, "ground_state": {"method": "r²SCAN", "program": "our DFT code", "energy_above_hull_meV_per_atom": 46, "magnetic_order": "ferromagnetic"}, "notes_on_the_results": {"notes": ["By Löwdin's projections, Co's d orbitals hold 7.70 electrons, and dxy + dx²−y² − (dxz + dyz)/2 − dz² is −0.01, with z along the axis of Vzz. These counts move charge from anions to cations, so they compare only between sites with like neighbours, and to about 0.03 electron. A positive imbalance makes Vzz more positive, but uneven p orbitals, which aren't counted, often outweigh it.", "The gradient at Ni1, Ni2 and Ni3 is less sure than the known error says. In our repeats of gradients over 0.3 × 10²¹ V/m² that passed our other checks, our DFT code's and VASP's sizes differed by over a quarter at 17 of 48 sites of Ni and 12 of 44 of Ir, against 4% of all others.", "At Ni1, Ni2 and Ni3, a coarser mesh of k-points may change the gradient by up to a quarter, or by 0.04 × 10²¹ V/m² where it is small.", "Where the asymmetry is near 1, Vzz's sign and axis say little.", "The remaining notes are on the crystal's structure and ground state.", "Another structure of this formula, one from Alexandria in space group Fm-3m, lies 35 meV per atom below the crystal."]}, "run_times": {"this_property": ["Our DFT code, r²SCAN single point with electric field gradients, 2 runs (8 atoms, spin-polarised): 86 s (2,704 k-points) and 2.1 min (5,780 k-points) on 16 vCPUs (AMD EPYC).", "Our DFT code, r²SCAN single point (8 atoms, 1,200 k-points, spin-polarised): 1.9 min on 4 vCPUs (AMD EPYC).", "Together these used 65 vCPU-minutes."]}}